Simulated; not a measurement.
{"title": "H• breaking the Si–C back bond of (*C)₃SiF, from the C side, on 4H-SiC(0001), with one F on each top Si atom", "sort": "a radical's attack on a back bond", "process": "chemical etching, by neutral molecules or atoms in a vacuum, with no ions, light or solvent", "equation": "(*C)₃SiF + H(g) → Si85–H121–C73, with the radical bridging the two atoms whose bond has parted", "notation": "A star marks an atom that is bound to the rest of the solid, a dot a dangling bond, and (g) one molecule or atom in the gas.", "surface": "4H-SiC(0001), with one F on each top Si atom. It was made from the H-ended face, with F in place of each H.", "molecules": ["H, hydrogen atom"], "series": [{"series": "A radical breaks one of a surface atom's bonds (the etchant: H; the surface: 4H-SiC(0001), with one F on each top Si atom; the site: 1; the bond: to *C (a back bond); the atom's end groups: F; the atom's bonds to the solid: 3)", "what_changes": "the atom that the radical attacks", "here": "its neighbour"}, {"series": "A radical breaks one of a surface atom's bonds (the etchant: H; the atom's end groups: F; the atom's bonds to the solid: 3; the atom that the radical attacks: its neighbour; the kind of bond: one to the solid)", "what_changes": "the surface and its site", "here": "4H-SiC(0001), with one F on each top Si atom; site 1; (*C)₃SiF; bond to *C (a back bond)"}, {"series": "A radical breaks one of a surface atom's bonds (the etchant: H; the surface: 4H-SiC(0001), with one F on each top Si atom; the site: 1; the atom's end groups at first: F; the atom that the radical attacks: its neighbour; the kind of bond: one to the solid; the earlier steps' gas: F₂)", "what_changes": "the number of earlier steps on that atom", "here": "0, (*C)₃SiF, bond to *C (a back bond)"}], "method": {"slab": "The slab was cut from the bulk crystal, with 4 bilayers and an H-capped back. The lowest bilayer and its H are held. For this record DFT relaxed all but the 36 held atoms of the slab's 120 (Si₄₈C₄₈H₁₂F₁₂), in a periodic cell of 10.65 by 10.65 Å at 120° (0.98 nm²) that is 22.5 Å high. The cell's sides and the held atoms' places were set beforehand, with our DFT code, another plane-wave PAW code.", "dft": "Plane-wave PAW DFT in VASP 6.6.1, with a cutoff of 500 eV, the Γ point alone, Gaussian smearing of 0.01 eV and a dipole correction. Each gas is one molecule in a box, at the same cutoff. The PAW datasets are VASP's C_GW_new, F_GW_new, H_GW and Si, whose projectors are applied in real space on slabs. Structures were converged on r²SCAN+rVV10's own forces, to 0.03 eV/Å unless a doubt says otherwise, by our optimiser, in which a learned potential only chooses the next point. Each energy is then a single point from a fresh start, with its total moment held at a whole number. Where a closed shell on a slab had orbitals that polarise easily, or a narrow gap, a start with opposed moments was tried too, and a triplet if that won, if the gap was narrow or, in r²SCAN+rVV10, if one atom had filled and empty levels close together. A molecule with a small gap was tried at other total moments. Other methods began from r²SCAN+rVV10's moments, and on a slab kept an open shell's total. The lowest state is given, and that search can miss a lower one. The values in HSE06-D3(BJ), rev-vdW-DF2 and RPBE are such single points on r²SCAN+rVV10's structures, and not those methods' own minima or saddles. RPBE has no dispersion term, so can put a state that dispersion binds, as it does a large adsorbed molecule, far too high. The values on a finer k-mesh are single points on the same structures. Short launches in RPBE start each run, seed its spins, and print the charges of r²SCAN+rVV10's orbitals, which they then hold still. Their energies and forces, of which VASP can warn, aren't used. HSE06's exact exchange is on VASP's coarser grid (PRECFOCK = Fast), which by an estimate puts about 1% of such cases off by 0.02 to 0.05 eV, or over 10% of a small value.", "search": "Paths were searched with the potential PET-MAD (PET-MAD-S 1.6, learned from r²SCAN without spin), with D3(BJ) added. From 3 choices of reacting atoms it relaxed 80 poses with the bonds half made, tried to climb from 3 of them to saddles, and drove the bonds from 26 other starts, and found 0 paths. A path, or another reaction altogether, may exist. Beside those counts, a second search from 23 new starts, with another learned potential, offered DFT no further path. Paths that begin after some other reaction were refused. Products with no other broken bond were also sought from every side of the bond. In a further try DFT led the etchant to the bond along 5 open lines, which PET-MAD had helped to choose. On a line, one of the etchant's atoms was held near points 0.2 Å apart while the rest relaxed roughly, and was then let go. Saddles were sought freely from the humps of any line that ended as asked. Of 5 starts, none gave the step's new bonds with no other change, and 5 took the etchant to another atom or bond.", "zero_point_terms": "They are harmonic, from the vibrations of 9 atoms at and around the reacting bonds, with all the others held. DFT's are from central differences of 0.03 Å, which soften the turning of an X–H, so that a free H₂'s or HF's reads up to about 200i cm⁻¹. "}, "known_errors": ["For five abstractions of H from silanes and germane by H or Br atoms in the gas, whose measured activation energies are 0.03 to 0.22 eV, r²SCAN+rVV10 and HSE06-D3(BJ) gave no barrier, and CCSD(T) on r²SCAN+rVV10's paths was 67% too low, so all missed our mark. The highest step of one atom's removal didn't predict the measured activation energies of eight whole etches of Si and SiO₂, and missed our mark. Three of those, all by halogens or their atoms, had a stage for which no path to a stable product was found, and the other five were off by 0.8 eV on average (about 80%). These checks, and any counts of repeated searches, are from calculations in our DFT code, another code. The quickest 26 of 28 steps that were searched afresh in both codes had the same sort of outcome, though in one a search found only a part of the path. Their r²SCAN+rVV10 barriers and other energies differed by a mean 0.018 eV (under 2%), and by at most 0.05 eV but for two reaction energies (0.13 and 0.28 eV), whose searches probably found different products. The other 2 weren't compared.", "In a random 44 steps with a whole barrier, a harder search from another seed moved that by a mean 0.04 eV (3%), and lowered no highest saddle by over 0.05 eV, but in two it found only a barrier 0.3 or 0.5 eV (5 or 48%) higher. Of eight with a partial or stray path, it lowered one by 1.05 eV (75% of those barriers' mean). Of 11 with no barrier, it gave a saddle in one. ", "Energies are electronic ones, extrapolated to no smearing, with no zero-point, thermal or entropy terms and no spin–orbit coupling. They hold for this slab and coverage, and the slab's size wasn't varied for this case.", "So the lack of a path doesn't show that this step is hard."], "doubts": ["Semilocal DFT spreads an unpaired electron too widely, which usually lowers a radical's barriers, and can remove them."], "reacting_bonds": {"mechanism_searched": "The radical binds to C, and the bond parts. An attack on the bond's other atom is another step.", "where_the_product's_search_began": "directly", "bonds_to_form": ["C73–H121"], "bonds_to_break": ["Si85–C73"]}, "outcome": "No path for this step was found, so the barrier is unknown. The search ended thus: “The search with the potential found no path.” The product is the lowest that a separate search with the potential found, relaxed by DFT.", "values": [{"quantity": "barrier", "definition": "No path was found.", "eV": null}, {"quantity": "reaction energy", "definition": "The energy of the surface after the step less that of the reactants apart. It's negative where the step releases energy.", "eV": {"r²SCAN+rVV10": 0.9, "HSE06-D3(BJ)": 1.04, "rev-vdW-DF2": 0.82, "RPBE": 1.13, "r²SCAN+rVV10 on a finer k-mesh": 0.97}, "agreement": "The slab's 3 methods with dispersion agree on the sign, and span 0.22 eV, or 24% of r²SCAN+rVV10's value. RPBE, without dispersion, has the same sign as r²SCAN+rVV10.", "zero_point_term_to_add_eV": {"r²SCAN+rVV10": 0.19}}], "states": {"about": "All of these are r²SCAN+rVV10's, unless a key names another method. An atom's number is its place in the cell, and a bonded neighbour is any atom within about 1.3 times the sum of the covalent radii, which at a saddle can be a mere contact. Energies count from the surface before the step, with any arriving gas far away. Stiff vibrations are the harmonic ones above 1300 cm⁻¹, of the atoms around the reacting bonds alone. An atom's moment is that within its Voronoi cell. A slab's gap and edges are those of the whole thin slab at its k-points, surface states and underside included, so they aren't the material's own. The dipole is the whole cell's, and is positive where its positive end is on top. Bader's charges are from VASP's smooth valence density, in basins that critic2 found, and in tests lay up to 0.23 e from those of our DFT code (about 6% of Si's, and 10% of H's). ", "in_order": [{"state": "the surface before the step", "is": "a minimum", "lengths_Å": {"Si85–C73": 1.87}, "bonded_neighbours_Å": {"C73": "Si89 1.87, Si88 1.87, Si85 1.87, Si61 1.89", "Si85": "F109 1.58, C83 1.87, C73 1.87, C82 1.87"}, "bader_charges_e": {"C73": -2.77, "Si85": 2.93}, "gap_eV": {"r²SCAN+rVV10": 2.78, "HSE06-D3(BJ)": 3.38}, "band_edges_from_the_vacuum_eV": {"r²SCAN+rVV10": {"highest_filled": -8.52, "lowest_empty": -5.75}, "HSE06-D3(BJ)": {"highest_filled": -9.1, "lowest_empty": -5.72}}, "dipole_e_Å": -2.34}, {"state": "the arriving gas", "is": "an atom of H", "bonded_neighbours_Å": {"H121": "none"}, "bader_charges_e": {"H121": 0.0}, "moments_muB": {"molecule": 1.0, "H121": 1.0}}, {"state": "the surface after the step", "is": "a minimum", "energy_eV": 0.9, "lengths_Å": {"C73–H121": 1.22, "Si85–C73": 2.74}, "stiff_vibrations_per_cm": [1703], "bonded_neighbours_Å": {"C73": "H121 1.22, Si88 1.83, Si89 1.83, Si61 1.84", "Si85": "F109 1.58, H121 1.62, C83 1.86, C82 1.86", "H121": "C73 1.22, Si85 1.62"}, "bader_charges_e": {"C73": -2.2, "Si85": 2.6, "H121": -0.23}, "moments_muB": {"cell": 1.0, "C73": 0.25, "Si85": 0.2, "H121": 0.18}, "gap_eV": {"r²SCAN+rVV10": 0.88, "HSE06-D3(BJ)": 1.31}, "band_edges_from_the_vacuum_eV": {"r²SCAN+rVV10": {"highest_filled": -6.67, "lowest_empty": -5.8}, "HSE06-D3(BJ)": {"highest_filled": -7.07, "lowest_empty": -5.76}}, "dipole_e_Å": -2.25, "other_bonds_since_the_reactants": "Si85–H121 formed"}]}, "structures": {"about": "Positions in Å of the reacting groups and the atoms that hold them, with the vacuum along +z. The minima and saddles are r²SCAN+rVV10's. The slab is periodic in its plane, so two bonded atoms may be printed a cell apart.", "the surface before the step": "Si61 -0.89 4.61 12.77; C73 -0.89 4.61 14.66; C82 -3.55 3.08 14.66; C83 -3.55 6.15 14.66; Si85 -2.66 4.61 15.26; Si88 0.00 3.08 15.26; Si89 0.00 6.15 15.26; F109 -2.66 4.61 16.84", "the surface after the step": "Si61 -0.85 4.61 12.74; C73 -0.58 4.61 14.57; C82 -3.62 3.06 14.71; C83 -3.62 6.17 14.71; Si85 -3.12 4.61 15.60; Si88 0.09 3.04 15.24; Si89 0.09 6.18 15.24; F109 -3.56 4.61 17.11; H121 -1.52 4.61 15.34"}, "notes_on_the_results": {"doubts": ["It ends on a hexagonally stacked bilayer, which is one of this polytype's two sorts of terrace."]}, "run_times": ["r²SCAN+rVV10 relaxation in VASP, with the learned potential PET-MAD choosing the steps, 2 runs (120 atoms): 373 to 444 s each on 16 vCPUs (AMD EPYC).", "r²SCAN+rVV10 single point in VASP, after a rough start in RPBE, 7 runs (120 to 121 atoms): 174 to 416 s each on 32 vCPUs (AMD EPYC, Intel Xeon).", "search for the step's paths with the learned potential PET-MAD and D3(BJ) (121 atoms): 3,497 s on 16 vCPUs (AMD EPYC).", "starts for a second search with the learned potential PET-MAD and D3(BJ) (121 atoms): 197 s on 8 vCPUs (AMD EPYC).", "searches for saddles and their ends with a learned potential, and not DFT (121 atoms): 65 s on one shared H100.", "search for the lowest product with the learned potential PET-MAD and D3(BJ) (121 atoms): 362 s on 16 vCPUs (Intel Xeon).", "r²SCAN+rVV10 relaxation of a molecule in VASP, with the learned potential PET-MAD choosing the steps (1 atoms): 103 s on 8 vCPUs (AMD EPYC).", "r²SCAN+rVV10 single point of a molecule in VASP, after a rough start in RPBE, 2 runs (1 atoms): 67 to 146 s each on 8 vCPUs (AMD EPYC).", "r²SCAN+rVV10 relaxation in VASP, with the learned potential PET-MAD choosing the steps, 3 runs (120 to 121 atoms): 170 to 997 s each on 32 vCPUs (AMD EPYC, Intel Xeon).", "rev-vdW-DF2 single point of a molecule in VASP, after a rough start in RPBE (1 atoms): 72 s on 8 vCPUs (AMD EPYC).", "RPBE single point of a molecule in VASP, after a rough start in RPBE (1 atoms): 32 s on 8 vCPUs (Intel Xeon).", "HSE06-D3(BJ) single point of a molecule in VASP, after a rough start in RPBE (1 atoms): 55 s on 8 vCPUs (AMD EPYC).", "rev-vdW-DF2 single point in VASP, after a rough start in RPBE, 2 runs (120 to 121 atoms): 202 to 206 s each on 16 vCPUs (AMD EPYC).", "RPBE single point in VASP, after a rough start in RPBE, 2 runs (120 to 121 atoms): 137 to 196 s each on 16 vCPUs (AMD EPYC).", "HSE06-D3(BJ) single point in VASP, after a rough start in RPBE, 2 runs (120 to 121 atoms): 251 to 991 s each on 32 vCPUs (AMD EPYC).", "r²SCAN+rVV10 force constants by finite differences in VASP, 2 runs (120 to 121 atoms): 2,328 to 5,290 s each on 32 vCPUs (AMD EPYC).", "r²SCAN+rVV10 force constants by finite differences in VASP (1 atoms): 307 s on 8 vCPUs (AMD EPYC).", "search for open lines to the bond with the learned potential PET-MAD and D3(BJ) (121 atoms): 160 s on 16 vCPUs (Intel Xeon).", "r²SCAN+rVV10 search for a direct attack in VASP, with the learned potential PET-MAD choosing the steps, 5 runs (121 atoms): 2,380 to 4,015 s each on 32 vCPUs (AMD EPYC, Intel Xeon).", "search for an intact product with the learned potential PET-MAD and D3(BJ) (121 atoms): 525 s on 16 vCPUs (Intel Xeon)."]}